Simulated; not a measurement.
{"formula": "AlTe", "space_group": "P6_3/mmc", "property": "band gap", "method": {"name": "HSE06, without phonons or spin–orbit coupling, but for the values that name the coupling", "program": "dft", "known_error": "In our tests on 150 semiconductors to which it gave 1 to 4 eV, HSE06 missed the measured gap by 0.3 eV on average, and was up to about 1 eV too narrow in ionic ones."}, "notes": ["The change that spin–orbit coupling makes to the gap is from HSE06 made self-consistent with it.", "In our tests on 16 gaps under 4 eV, HSE06 with the coupling was 0.2 eV narrower than measured on average, and it can be 1 eV narrower in an ionic crystal."], "values": {"band_gap_eV": 1.47, "gap_type": "indirect", "valence_top_at": "Γ", "conduction_bottom_at": "M", "least_direct_gap_eV": 2.46, "least_direct_gap_at": "Γ", "band_gap_with_spin_orbit_eV": 1.38, "least_direct_gap_with_spin_orbit_eV": 2.38}, "structure": {"cell": {"a": 4.08, "c": 17.404}, "sites": [["Al", "4f", "1/3", "2/3", 0.1764], ["Te", "4f", "1/3", "2/3", 0.6035]], "relaxed_in": "r²SCAN+rVV10", "starting_structure": "a calculated one, made by putting other elements into a structure from the Materials Project or the Crystallography Open Database and relaxing it with the learned potential PET-OMat"}, "ground_state": {"method": "r²SCAN+rVV10", "program": "dft", "energy_above_hull_meV_per_atom": 2, "band_gap_eV": 1.08, "band_gap_with_spin_orbit_eV": 0.99, "magnetic_order": "none"}, "run_times": {"this_property": ["HSE06 single point with band energies, 2 runs (8 atoms): 11 s (16 k-points, bands at 1 k-point) and 23 s (98 k-points, bands at 5 k-points) on 16 vCPUs (AMD EPYC).", "HSE06+SOC single point with band energies (8 atoms, 16 k-points, bands at 1 k-point): 57 s on 16 vCPUs (AMD EPYC).", "Together these used 24 vCPU-minutes."]}}